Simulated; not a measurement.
{"formula": "Ca5Ga2As", "space_group": "I4/mcm", "property": "plasma frequency and Fermi velocity", "method": {"name": "r²SCAN", "program": "The DFT code and BoltzTraP2 26.3.1", "known_error": "In our tests on 28 metals, its plasma frequencies missed the measured ones by 13% in the median and were mostly too high, most of all in the magnets Fe and FeSn, at 1.7 and 2.6 times the measured."}, "notes": ["BoltzTraP2 interpolated the bands from 4291 irreducible k-points. The sums over the Fermi surface are at 300 K, without spin–orbit coupling, averaged over magnetic domains. The plasma frequency is Drude's, unscreened. All electrons are taken to have one mean free path λ, which isn't calculated. Correlations that make electrons heavier are left out.", "These are the figures of the magnetic order that is given, and can change much with that order."], "caution": "The crystal's structure or ground state is in some doubt; see the notes after the results.", "structure": {"cell": {"a": 7.851, "c": 14.326}, "sites": [["Ca", "4c", 0, 0, 0], ["Ca", "16l", 0.174, 0.674, 0.1443], ["Ga", "8h", 0.3863, 0.8863, 0], ["As", "4a", 0, 0, 0.25]], "relaxed_in": "r²SCAN", "starting_structure": "a calculated one from the Alexandria database"}, "values": {"plasma_frequency_eV": 1.38, "rms_fermi_velocity_1e5_m_per_s": 2.01, "resistivity_times_mean_free_path_1e-16_ohm_m2": 56.8, "lowest_plasma_frequency_eV": 1.17, "highest_plasma_frequency_eV": 1.74, "resistivity_times_mean_free_path_along_best_axis_1e-16_ohm_m2": 41.1, "resistivity_times_mean_free_path_along_worst_axis_1e-16_ohm_m2": 70.3, "spin_polarisation_of_current_percent": 34}, "ground_state": {"method": "r²SCAN", "program": "dft", "energy_above_hull_meV_per_atom": 60, "magnetic_order": "ferromagnetic", "kind_of_order_is_decided_in_this_method": false}, "notes_on_the_results": {"notes": ["The plasma frequency is 1.17 eV in the ab plane and 1.74 along c, with a root mean square of 1.38.", "The resistivity times λ is 70.3 × 10⁻¹⁶ Ω m² in the ab plane and 41.1 along c, with a harmonic mean of 56.8.", "The mean plasma frequency is 1.13 eV for the majority spin and 0.79 eV for the minority spin, which add in squares. In these sums the two spins have 0.33 and 0.17 states per eV and atom, with root-mean-square velocities of 2.04 and 1.97 × 10⁵ m/s. With one relaxation time, the current's spin polarisation is 34%, in favour of the majority spin.", "The remaining notes are on the crystal's structure and ground state.", "The magnetic order is undecided, since the lowest states are too close to rank with confidence. DFT often gives a metal weak moments that the real one lacks, so this one's may not be real.", "In its magnetic order, a distortion shifts atoms by up to 0.01 Å, which is averaged out in the structure that is given."]}, "run_times": {"this_property": ["r²SCAN single point with band energies, 16 runs (16 atoms, 200 k-points, spin-polarised): from 47 s (bands at 46 k-points) to 5.6 min (bands at 793 k-points) on 16 vCPUs, summing to 38 min.", "BoltzTraP2, band interpolation and Boltzmann transport, 5 runs (16 atoms, 15 bands): from 3 s (46 irreducible k-points) to 19 s (1,586 irreducible k-points) on 4 vCPUs (AMD EPYC), summing to 32 s.", "BoltzTraP2, band interpolation and Boltzmann transport (16 atoms, 16 bands, 4,291 irreducible k-points): 64 s on 32 vCPUs (Intel Xeon).", "Together these used 11 vCPU-hours."]}}